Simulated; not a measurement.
{"material": "amorphous Ge₂₃Sb₁₈Se₅₉", "nominal_atomic_percent": {"Ge": 23.0, "Sb": 18.0, "Se": 59.0}, "how_its_cells_were_made": "A learned potential (a NEP) cooled 6 melts of about 100 atoms (starting temperature 1200 K) at 0.7 K/ps, under 0.3 GPa, and another, PET-MAD, annealed them. VASP, in r²SCAN+rVV10 without spin, then relaxed each glass's atoms and volume at 0 K. The melts were cooled under a load, which was chosen to bring six trial glasses near their measured densities. So fast a quench leaves more disorder than a real glass has, and the composition may really crystallise or unmix.", "cell": "Number 4 of 6. One cell's values scatter about the glass's.", "atoms_in_the_cell": {"Ge": 23, "Sb": 18, "Se": 59}, "structure": {"method": "A learned potential's quench, last relaxed in r²SCAN+rVV10 by our DFT code.", "cubic_cell_side_angstrom": 14.185, "positions_angstrom": {"Ge": [[9.37, 12.0, 1.7], [6.79, 4.15, 2.87], [5.16, 8.84, 10.87], [7.13, 0.61, 2.45], [2.55, 7.0, 9.71], [8.29, 11.22, 8.15], [9.46, 8.06, 7.51], [2.56, 3.5, 10.95], [11.68, 13.87, 6.89], [8.3, 2.06, 13.93], [9.13, 3.67, 11.02], [5.37, 1.64, 6.47], [3.05, 10.77, 14.08], [10.44, 0.74, 13.8], [2.11, 12.3, 12.18], [4.81, 5.93, 2.99], [12.79, 7.09, 13.85], [1.48, 13.48, 1.29], [8.91, 0.09, 10.0], [4.17, 6.06, 13.91], [10.41, 2.12, 4.58], [8.05, 5.8, 14.15], [1.8, 10.03, 2.93]], "Sb": [[8.75, 2.73, 7.56], [11.03, 7.45, 10.71], [6.45, 8.46, 5.01], [3.14, 2.64, 0.56], [0.23, 9.56, 11.03], [3.26, 13.12, 4.8], [0.23, 6.98, 3.9], [5.46, 4.42, 8.77], [1.93, 3.56, 4.87], [5.02, 13.01, 9.34], [6.95, 9.39, 0.37], [3.84, 0.13, 11.71], [0.21, 1.21, 5.12], [3.35, 10.01, 7.11], [12.26, 10.5, 7.07], [12.53, 1.13, 11.11], [11.01, 5.26, 2.78], [11.74, 10.33, 0.17]], "Se": [[0.95, 8.45, 8.69], [3.77, 10.67, 9.79], [1.25, 1.59, 1.97], [6.26, 4.29, 0.36], [6.95, 0.08, 0.18], [5.31, 10.68, 12.98], [8.06, 5.06, 9.33], [11.18, 13.5, 1.38], [4.57, 7.83, 1.47], [4.64, 7.16, 8.64], [5.71, 13.61, 5.75], [7.24, 7.53, 12.72], [13.34, 6.44, 11.6], [0.5, 9.29, 5.05], [7.69, 1.82, 11.53], [11.84, 7.29, 4.11], [12.89, 5.12, 0.97], [2.19, 1.32, 10.09], [6.08, 10.34, 6.79], [2.29, 12.4, 7.11], [0.26, 13.14, 13.5], [3.01, 7.85, 11.88], [9.05, 2.2, 2.57], [6.94, 3.26, 5.74], [9.95, 9.84, 6.0], [3.93, 10.72, 4.14], [4.82, 4.15, 11.27], [11.26, 12.42, 8.7], [13.1, 1.52, 7.37], [12.48, 1.94, 3.45], [1.5, 4.88, 9.36], [11.11, 3.08, 9.87], [14.03, 8.86, 0.58], [3.17, 2.46, 6.93], [12.51, 12.39, 5.27], [2.78, 5.04, 1.72], [0.5, 5.39, 6.0], [9.53, 0.37, 5.98], [1.46, 3.76, 13.01], [0.51, 12.06, 10.36], [3.74, 13.02, 0.89], [8.84, 11.2, 13.67], [12.43, 2.06, 13.48], [0.6, 12.24, 3.08], [8.72, 6.58, 2.11], [6.13, 1.59, 8.73], [7.85, 6.72, 6.38], [10.64, 8.05, 13.69], [10.41, 4.05, 5.91], [11.88, 9.9, 10.55], [7.35, 12.32, 10.49], [9.89, 4.72, 13.02], [5.27, 1.99, 3.05], [8.53, 9.11, 9.43], [7.69, 12.62, 3.33], [4.3, 6.94, 5.17], [11.43, 6.9, 8.07], [10.66, 13.52, 11.74], [10.64, 10.21, 2.58]]}}, "density": {"method": "The volume that VASP's r²SCAN+rVV10 gave after the learned potential's quench.", "known_error": "It was about 4% under the measured density in 32 chalcogenide glasses and films.", "g_per_cm3": 4.96}, "thermal_conductivity": {"method": "Calculated by the harmonic theory of Allen and Feldman, in r²SCAN+rVV10 without spin, by our plane-wave PAW DFT code. That relaxed the cell's atoms again at its volume, to 0.003 eV/Å, and found its force constants by perturbation theory, at 300 eV and Γ. They were interpolated to 4×4×4 wavevectors, with the long-ranged forces of the Born charges. A mode's diffusivity sums its couplings to the others by the heat flux, and we gave that sum's delta function a Gaussian's standard deviation of 0.37 meV, which is four spacings of the lower half of the modes. The modes have Bose–Einstein statistics, and the structure is frozen at every temperature. Anharmonicity, the long free paths of sound waves, any electrons' heat and a film's interfaces are left out.", "known_error": "It usually reads low, and it failed its check on changes. For about 35 chalcogenide glasses and films at room temperature, it gave a median of about 0.75 of the measured value, and 0.6 to 1.15 for eight in ten. Most bulk selenides read about 0.7, as did Ge₂Sb₂Te₅, the best-measured film, while one laboratory's films and two Te-rich glasses mostly read high. It followed the changes among bulk Ge–Ga–Se glasses, but among like tellurides it did worse than assuming none. Other temperatures are unchecked, and many such glasses soften or crystallise below 600 K.", "at_300_k_w_per_m_k": 0.175, "along_x_y_and_z_at_300_k_w_per_m_k": [0.146, 0.2, 0.178], "by_temperature_w_per_m_k": {"100 K": 0.156, "150 K": 0.167, "200 K": 0.171, "250 K": 0.173, "300 K": 0.175, "400 K": 0.176, "500 K": 0.177, "600 K": 0.177}}, "dielectric_response": {"method": "Perturbation theory in r²SCAN+rVV10 by our DFT code, on one shifted k-point, with the ions' part from the harmonic modes at Γ. One soft mode can dominate that part in a cell.", "known_error": "These weren't checked against measurements, and defect levels in a quenched cell's gap can inflate them. In 99 chalcogenide cells the electronic constant was a median 6% above that of a method in VASP, and the static one 9%. In this cell, the program warned that the k-points may be too few for this response.", "electronic_dielectric_constant": 9.95, "static_dielectric_constant": 22.5, "mean_born_charges_e": {"Ge": 2.39, "Sb": 2.94, "Se": -1.83}}, "run_times": ["r²SCAN+rVV10 relaxation, perturbation theory with a field and Allen–Feldman sums in our DFT code (100 atoms): 918 s on 16 vCPUs (AMD EPYC)."]}